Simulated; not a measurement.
{"film": "amorphous Ga–Zn oxide (Ga:Zn = 2:1)", "defect": "an oxygen vacancy", "series": "Oxygen vacancies in amorphous Ga–Zn oxide (Ga:Zn = 2:1), from site to site", "method": "Plane-wave PAW DFT in our DFT code, at the one k-point (¼, ¼, ¼) and at the film's own fixed lattice. r²SCAN found the structures, with the middle of a smooth cutoff at 330 eV in the searches and then at 540 eV. HSE06, DD-PBE0 and HISS are single points at those structures, at 510 eV. DD-PBE0 has 1/ε∞ = 0.313 of exact exchange, by the film's calculated ε∞, and HISS is a double range-separated hybrid. An even number of electrons was relaxed without spin, and then tested for a lower magnetic state in r²SCAN, but in the hybrids only at saddles with a narrow gap. \"HSE06, relaxed\" is no single point, but has each structure converged again in HSE06. At each charge DFT relaxed starting structures about the site, and for a full shell that stayed there a learned potential proposed more. The lowest form at the site was taken, which needn't be the lowest in the cell. Where hops were searched, it then settled, step by step, into any lower minimum that it reaches with its electrons kept, either over less than 0.2 eV or, if that minimum is no hop away, by a way no higher than its lowest hop. Values are for the settled form unless they say otherwise. A vacancy lies at that O site of the perfect film which is left over when all O are matched to those by the least movement, so it can move while trapped electrons stay on some of the same metals. An ionised one often settles at another site, and its main level then includes that move. Annealing, which wasn't done, would let an ionised one find lower sites and the glass close up further about it, and so raise its levels. A formation energy has the Fermi level at the conduction edge, counts O from ½O₂ and H from ½H₂ at rest, and has Kumagai and Oba's correction for a charge's images. A level (q/q′) is the Fermi level at which those charges tie. Levels are counted from the same method's conduction edge in the perfect cell, with its atoms at rest, so a negative one is in the gap and a positive one in the band. That edge is at Γ, from a 2×2×2 mesh. Electrons that spread over more than a quarter of the atoms are the band's, and give no value. Atoms' shares and charges, lengths and harmonic wavenumbers are r²SCAN's. A free energy adds the ideal gas and three modes for each atom that comes or goes, and no other change in the film's vibrations or edges. To see whether the glass itself had relaxed, each full shell's form was undone, with any missing O put back in the best of up to 25 holes. A form one hop away wasn't, and may include such a gain. It's the end of one of the lowest few hops, and others may end lower. In, Ga and Zn count as bonded to O within 2.65, 2.35 and 2.5 Å, and to H within 2.45, 2.2 and 2.25. A bond to O is broken or made if it passes that by 0.15 Å on both sides. Coordinates are in Å from the O, the vacant site, the H or the middle of two H.", "film's_making": "The film is modelled by 8 cubic, periodic and stoichiometric cells of 168 atoms, with no surface and no hydrogen of their own. A learned potential cooled each from a melt, at 10 K/ps from 1,900 to 700 K, at no pressure. r²SCAN relaxed the cells to zero pressure, though a cube keeps a shear stress of about 1 GPa, and aged them: it put a vacancy (neutral, and +2) or a proton at each O, or a hydride beside each metal atom, relaxed, undid that and relaxed again, and kept any form that was over 0.04 eV lower with no O–O or metal–metal bond. A wider search can still find lower ones. A sputtered or ALD film isn't made so, and its structure may differ.", "known_errors": "At 34 sites r²SCAN's search was repeated with twice the effort and another seed. Of their 60 forms, 49 kept their energy within 0.05 eV. Seven came out lower, by up to 0.4 eV (about 30% of r²SCAN's gap), and four higher, by up to 0.75. Forms in five compositions were relaxed again in cells eight times as large, in r²SCAN at the lower cutoff and with no new search. Some bare vacancies then gave their electrons to the band, and fell by 0.4 to 1.5 eV (30% of r²SCAN's gap or more), so the small cell can hold forms that a film wouldn't. They were all three neutral ones whose filled level lay within 0.3 eV of the conduction edge, three of 13 from there to 0.7, and seven of nine at +1 within 0.6, but none of 13 deeper forms. With electrons kept at the defect, 39 levels moved by 0.05 eV (root mean square; 4% of that gap), and 81 formation energies by 0.06, but 20 others, in which more than five atoms move over 0.5 Å, by 0.18 (15%). At the same structures, 16 r²SCAN levels differed in VASP by 0.04 eV, and 40 formation energies by 0.07 (root mean squares; 3 and 5% of the gap). From each method's conduction edge, 29 levels lay on average 0.57 eV higher in r²SCAN than in the RPA with G₀W₀'s edge, and 0.40 higher in HSE06 (19 and 14% of G₀W₀'s gap). DD-PBE0's and HISS's differed from the RPA's by 2 and 5% of it (root mean squares), though their gaps are 17% wider. Where the ionised vacancy barely stays at its site, how far it settles depends on the search. ", "lab_check": "We found no measured thermodynamic level or formation energy of this defect in an amorphous film, so those and their trends with composition are unchecked. In crystalline ZnO, each method makes the vacancy deep, with no stable +1 charge, as is observed. Its filled level's depth there was 32% (1.0 eV) less than its absorption peak's energy in HSE06, which misses our bar of 0.8 eV, and 9 to 11% less in DD-PBE0 and HISS. With no bar set, 53 neutral vacancies' filled levels in amorphous InGaZnO₄ were compared with the mean optical depths of states in two sorts of transistor, which were put down to vacancies only by comparison with DFT. On average HSE06's were 17 and 31% too shallow, DD-PBE0's 36 and 13% too deep, and HISS's within 15%. HSE06's gap of amorphous InGaZnO₄ is 21% under measured ones, and DD-PBE0's and HISS's are 8 to 9% over.", "cell": {"atoms": "Ga48 Zn24 O96", "side_Å": 12.8, "film's_density_g/cm³": 5.08}, "site": "cell 4, site 104 (Ga2Zn), an O that was chosen at random, apart from its cell's others", "that_O_in_the_perfect_film": {"its_metals_(and_how_many_O_each_has)": "Ga at 1.83 Å (4 O), Ga at 1.84 Å (5 O), Zn at 2.02 Å (4 O)", "Bader_charge_e": -1.32, "electron's_potential_energy_over_the_mean_at_O_eV": 0.25, "atoms_within_3.5_Å_xyz": "O 0.00 0.00 0.00; Ga 1.36 -0.60 -1.08; Ga -1.20 1.27 -0.56; Zn 0.43 -0.68 1.86; O -1.72 0.56 -2.22; O 2.32 -0.44 1.73; O 1.64 -2.39 -0.85; O -0.23 0.75 2.92; O 1.28 0.12 -2.77; O -0.87 2.71 1.13; O -2.88 1.05 0.34; O 2.97 0.32 -0.82; O -0.66 2.91 -1.34; Ga 3.00 1.01 0.88; Ga -0.31 0.73 -3.36; O 0.03 -2.52 2.42"}, "cell's_gap_eV": {"r²SCAN": 1.93, "HSE06": 3.16, "DD-PBE0": 4.5, "HISS": 4.12, "HSE06, relaxed": 3.23}, "calculated_static_permittivity_in_the_correction": 10.4, "charges": [{"charge": "+2", "starting_structures": "30, of which 8 went to another place or bonding", "has_settled_at_another_O_site": {"its_metals_(and_how_many_O_each_has)": "Ga at 1.82 Å (4 O), Ga at 1.88 Å (5 O), Zn at 1.92 Å (3 O)", "Bader_charge_e": -1.31, "electron's_potential_energy_over_the_mean_at_O_eV": 0.12}, "from_the_chosen_site_Å": 2.86, "film's_change": {"furthest_move": "O by 2.82 Å", "move_over_0.5_Å": "7 O, 3 Ga and 5 Zn", "bonds_broken": "5 Ga–O and 6 Zn–O", "bonds_made": "6 Ga–O and 7 Zn–O"}, "atoms_within_3.5_Å_xyz": "O 0.76 1.57 0.37; Ga 1.46 0.51 -0.99; O 0.57 -0.80 -1.93; Ga 0.57 0.87 2.09; Zn -0.71 -2.45 -0.53; O 1.65 -0.59 2.20; O -1.21 0.56 2.55; O -1.51 -2.15 1.26; O 2.76 -0.74 -0.67; O -1.99 -1.66 -1.93; O 1.61 2.03 -2.01; Ga 0.70 3.24 -0.61; Ga 3.10 -1.05 1.13; Ga -2.50 0.05 -2.42", "formation_energy_eV": {"r²SCAN": 3.26, "HSE06": 3.68, "DD-PBE0": 4.95, "HISS": 4.95, "HSE06, relaxed": 3.74}, "of_which_the_images'_correction_in_r²SCAN_eV": 0.52, "formation_energy_at_the_chosen_site,_before_it_settles_eV": {"r²SCAN": 4.76, "HSE06": 5.25, "DD-PBE0": 6.47, "HISS": 6.4}}, {"charge": "+1", "starting_structures": "5, of which 2 gave electrons to the conduction band", "trapped_electrons": {"of_the_highest_filled_level": "Ga with 4 O has 37% (and gains 0.51 e), Zn with 3 O has 6% (and gains 0.09 e)", "closest_of_those_metals": "Ga–Zn at 3.62 Å, against 3.51 in the perfect film"}, "film's_change": {"furthest_move": "Ga by 1.43 Å", "move_over_0.5_Å": "1 Ga, 2 Zn and 5 O", "bonds_broken": "2 Zn–O", "bonds_made": "2 Ga–O and 3 Zn–O"}, "trapped_electrons'_Kohn–Sham_level_eV": {"r²SCAN": -0.43, "HSE06": -0.91, "DD-PBE0": -2.02, "HISS": -1.42, "HSE06, relaxed": -1.17}, "formation_energy_eV": {"r²SCAN": 4.83, "HSE06": 5.06, "DD-PBE0": 5.72, "HISS": 5.87, "HSE06, relaxed": 5.07}, "of_which_the_images'_correction_in_r²SCAN_eV": 0.15}, {"charge": "0", "starting_structures": "24, of which 2 gave electrons to the conduction band", "trapped_electrons": {"of_the_highest_filled_level": "Ga with 3 O has 21% (and gains 0.62 e), Ga with 3 O has 20% (and gains 0.64 e)", "closest_of_those_metals": "Ga–Ga at 2.51 Å, against 3.21 in the perfect film"}, "film's_change": {"furthest_move": "Zn by 1.29 Å", "move_over_0.5_Å": "1 Zn", "bonds_made": "2 Zn–O"}, "atoms_within_3.5_Å_xyz": "Ga 1.05 -0.38 -0.93; Ga -1.01 1.03 -0.69; O 1.47 -2.22 -0.81; O -0.19 0.73 2.69; O -2.67 0.94 0.29; O 2.79 0.35 -0.75; O -1.73 0.42 -2.35; O 2.41 -0.44 1.81; O 1.24 0.08 -2.79; O -0.86 2.84 1.21; O -0.76 2.85 -1.31; Zn 1.00 -0.70 3.03; Ga 3.01 1.03 0.92", "trapped_electrons'_Kohn–Sham_level_eV": {"r²SCAN": -1.49, "HSE06": -2.28, "DD-PBE0": -3.48, "HISS": -2.97, "HSE06, relaxed": -2.3}, "formation_energy_eV": {"r²SCAN": 3.88, "HSE06": 3.79, "DD-PBE0": 3.94, "HISS": 4.24, "HSE06, relaxed": 3.78}, "a_lower_form_one_hop_away": {"hop": "the vacancy moves", "barrier_in_r²SCAN_eV": 2.45, "formation_energy_eV": {"r²SCAN": 3.4, "HSE06": 3.27, "DD-PBE0": 3.43, "HISS": 3.75, "HSE06, relaxed": 3.24}}}], "level_(+2/0)_from_the_conduction_edge_eV": {"r²SCAN": 0.31, "HSE06": 0.05, "DD-PBE0": -0.5, "HISS": -0.36, "HSE06, relaxed": 0.02}, "that_level_with_the_lower_forms_one_hop_away_eV": {"r²SCAN": 0.07, "HSE06": -0.21, "DD-PBE0": -0.76, "HISS": -0.6, "HSE06, relaxed": -0.25}, "stable_charge_at_the_conduction_edge,_before_any_hop": {"r²SCAN": "+2", "HSE06": "+2", "DD-PBE0": "0", "HISS": "0", "HSE06, relaxed": "+2"}, "those_methods_agree_on_it": false, "levels_with_every_charge_at_the_chosen_site_eV": {"(+2/0)": {"r²SCAN": -0.44, "HSE06": -0.73, "DD-PBE0": -1.27, "HISS": -1.08}, "(+2/+1)": {"r²SCAN": 0.08, "HSE06": -0.19, "DD-PBE0": -0.75, "HISS": -0.54}, "(+1/0)": {"r²SCAN": -0.95, "HSE06": -1.27, "DD-PBE0": -1.79, "HISS": -1.63, "HSE06, relaxed": -1.28}}, "correlation_energy_U_there,_the_second_electron's_level_less_the_first's_eV": {"r²SCAN": -1.03, "HSE06": -1.08, "DD-PBE0": -1.04, "HISS": -1.09}, "notes": ["At charge +2, it settled further once its search was pooled with another in this cell.", "At charge +2, the film doesn't go back once the defect is undone, but in r²SCAN stays 0.06 eV over where it began.", "At charge +1, in r²SCAN, the highest filled level lies over the conduction edge or within 0.6 eV of it, so in a larger cell the band may take its electrons.", "In HSE06 and relaxed HSE06, the other charge is the stable one after that hop."], "note_on_the_runs": "A run of rough relaxations has up to four, with the time of all and the steps of the longest.", "run_times": ["rough r²SCAN relaxations of a search, in our DFT code, 44 runs (167 to 168 atoms): 129 to 1,821 s each on 4 vCPUs (AMD EPYC, AMD EPYC 9755, Intel Xeon).", "relaxations with a learned potential, and not DFT, 2 runs (167 atoms): 4 to 5 s each on one shared H100.", "r²SCAN relaxation and single point, in our DFT code, 3 runs (167 to 168 atoms): 227 to 250 s each on 8 vCPUs (AMD EPYC 9755, Intel Xeon).", "single points in HSE06, DD-PBE0, HISS, with the search for lower states, in our DFT code, 4 runs (167 atoms): 36 to 94 s each on one H100.", "HSE06 relaxation and single point, in our DFT code, 4 runs (167 atoms): 20 to 43 s each on one H100.", "r²SCAN relaxation and single point, in our DFT code, 2 runs (167 atoms): 15 to 16 s each on one H100.", "rough r²SCAN relaxations of a search, in our DFT code, 2 runs (167 atoms): 12 to 15 s each on one H100.", "rough r²SCAN relaxations of a search, in our DFT code, 3 runs (167 atoms): 160 to 474 s each on 8 vCPUs (AMD EPYC 9755).", "the molecule O₂ in each method, in our DFT code (2 atoms): 43 s on one H200.", "r²SCAN force constants by finite differences, in our DFT code (168 atoms): 155 s on 8 vCPUs (AMD EPYC).", "rough r²SCAN relaxations of a search, in our DFT code (168 atoms): 7 s on one H200.", "r²SCAN relaxation and single point, in our DFT code (168 atoms): 10 s on one H200.", "single points in HSE06, DD-PBE0, HISS, with the search for lower states, in our DFT code (168 atoms): 38 s on one H200.", "HSE06 relaxation and single point, in our DFT code (168 atoms): 18 s on one H200.", "single points in r²SCAN, HSE06, DD-PBE0, HISS, with the search for lower states, in our DFT code (168 atoms): 110 s on one H200.", "single points in HSE06, with the search for lower states, in our DFT code (168 atoms): 33 s on one H200."]}